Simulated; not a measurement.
{"series": "Ions by the loss of Et from BEt2X, in the gas", "what_changes": "the ligand X", "about": "These values are gathered from the members' own records, and the series may have further members that aren't given here. A pair of members is compared in the methods that have both. The methods disagree on it if two put it in opposite orders, each by more than any stated margin, and it's otherwise too close to tell if one is within that margin. Signs are counted likewise. A percentage is null where the mean size is within the margin. Agreement between methods doesn't show that they're right.", "quantities": [{"quantity": "the threshold at 0 K of dissociative attachment, with the electron on what is lost, in eV", "methods_and_checks": ["A threshold is the least energy that an electron has to bring for the parts at rest, with no barrier or resonance calculated, and a negative one means that the step gives out energy. Single points in PySCF, in a triple-zeta basis with diffuse functions (quadruple zeta for CCSD(T)), on ωB97X-D3(BJ) structures, with a shared spin–orbit shift and, unless the value is vertical, zero-point energy. A member may never have been made. Each ion has the lowest form that any start reached. Other isomers weren't searched for, and may lie lower. Thresholds of attachment aren't checked against measurements."], "members": [{"member": "e⁻ + BHEt2 → BHEt + C2H5⁻ (X = H)", "ωB97M-V": 4.59, "PBE0-D3(BJ)": 4.54, "r²SCAN-D4": 4.38, "B2GP-PLYP-D3(BJ)": 4.52, "CCSD(T)": 4.5}, {"member": "e⁻ + BEt3 → BEt2 + C2H5⁻ (X = Et)", "ωB97M-V": 4.56, "PBE0-D3(BJ)": 4.48, "r²SCAN-D4": 4.33, "B2GP-PLYP-D3(BJ)": 4.49, "CCSD(T)": 4.48}, {"member": "e⁻ + BEt2Cl → BEtCl + C2H5⁻ (X = Cl)", "ωB97M-V": 4.65, "PBE0-D3(BJ)": 4.56, "r²SCAN-D4": 4.39, "B2GP-PLYP-D3(BJ)": 4.57, "CCSD(T)": 4.55}], "agreement": {"margin": 0.05, "all methods": {"on_each_member's_sign": {"agree": 3, "disagree": 0}, "on_each_pair's_order": {"agree": 1, "disagree": 0, "too_close_to_tell": 2}}, "PBE0-D3(BJ) against ωB97M-V": {"on_each_member's_sign": {"agree": 3, "disagree": 0}, "on_each_pair's_order": {"agree": 1, "disagree": 0, "too_close_to_tell": 2}, "mean_difference": -0.0733, "mean_absolute_difference_as_percent_of_the_mean_size": 1.6, "mean_absolute_difference_in_changes_between_members_as_percent_of_their_mean_size": 44.4}, "r²SCAN-D4 against ωB97M-V": {"on_each_member's_sign": {"agree": 3, "disagree": 0}, "on_each_pair's_order": {"agree": 1, "disagree": 0, "too_close_to_tell": 2}, "mean_difference": -0.233, "mean_absolute_difference_as_percent_of_the_mean_size": 5.1, "mean_absolute_difference_in_changes_between_members_as_percent_of_their_mean_size": 55.6}, "B2GP-PLYP-D3(BJ) against ωB97M-V": {"on_each_member's_sign": {"agree": 3, "disagree": 0}, "on_each_pair's_order": {"agree": 1, "disagree": 0, "too_close_to_tell": 2}, "mean_difference": -0.0733, "mean_absolute_difference_as_percent_of_the_mean_size": 1.6, "mean_absolute_difference_in_changes_between_members_as_percent_of_their_mean_size": 11.1}, "CCSD(T) against ωB97M-V": {"on_each_member's_sign": {"agree": 3, "disagree": 0}, "on_each_pair's_order": {"agree": 1, "disagree": 0, "too_close_to_tell": 2}, "mean_difference": -0.09, "mean_absolute_difference_as_percent_of_the_mean_size": 2.0, "mean_absolute_difference_in_changes_between_members_as_percent_of_their_mean_size": 22.2}}}, {"quantity": "the threshold at 0 K of dissociative ionisation, in eV", "methods_and_checks": ["A threshold is the least energy that an electron has to bring for the parts at rest, with no barrier or resonance calculated, and a negative one means that the step gives out energy. Single points in PySCF, in a triple-zeta basis with diffuse functions (quadruple zeta for CCSD(T)), on ωB97X-D3(BJ) structures, with a shared spin–orbit shift and, unless the value is vertical, zero-point energy. A member may never have been made. Each ion has the lowest form that any start reached. Other isomers weren't searched for, and may lie lower. The check that follows covers only the members that are marked as within it. On 16 measured thresholds of dissociative ionisation (of halomethanes, three hydrides and three carbonyls), ωB97M-V is off by a mean of 0.25 eV (2.1%), which passes the limit of 3% that was set beforehand, as do its trends."], "members": [{"member": "e⁻ + BHEt2 → BHEt⁺ + C2H5 + 2 e⁻ (X = H)", "ωB97M-V": 11.07, "PBE0-D3(BJ)": 11.08, "r²SCAN-D4": 10.93, "B2GP-PLYP-D3(BJ)": 10.99, "CCSD(T)": 11.14}, {"member": "e⁻ + BEt3 → BEt2⁺ + C2H5 + 2 e⁻ (X = Et)", "ωB97M-V": 10.06, "PBE0-D3(BJ)": 10.01, "r²SCAN-D4": 9.85, "B2GP-PLYP-D3(BJ)": 9.99, "CCSD(T)": 10.19}, {"member": "e⁻ + BEt2Cl → BEtCl⁺ + C2H5 + 2 e⁻ (X = Cl)", "ωB97M-V": 10.83, "PBE0-D3(BJ)": 10.82, "r²SCAN-D4": 10.64, "B2GP-PLYP-D3(BJ)": 10.77, "CCSD(T)": 10.92}], "agreement": {"margin": 0.05, "all methods": {"on_each_member's_sign": {"agree": 3, "disagree": 0}, "on_each_pair's_order": {"agree": 3, "disagree": 0}}, "PBE0-D3(BJ) against ωB97M-V": {"on_each_member's_sign": {"agree": 3, "disagree": 0}, "on_each_pair's_order": {"agree": 3, "disagree": 0}, "mean_difference": -0.0167, "mean_absolute_difference_as_percent_of_the_mean_size": 0.2, "mean_absolute_difference_in_changes_between_members_as_percent_of_their_mean_size": 5.9}, "r²SCAN-D4 against ωB97M-V": {"on_each_member's_sign": {"agree": 3, "disagree": 0}, "on_each_pair's_order": {"agree": 3, "disagree": 0}, "mean_difference": -0.18, "mean_absolute_difference_as_percent_of_the_mean_size": 1.7, "mean_absolute_difference_in_changes_between_members_as_percent_of_their_mean_size": 6.9}, "B2GP-PLYP-D3(BJ) against ωB97M-V": {"on_each_member's_sign": {"agree": 3, "disagree": 0}, "on_each_pair's_order": {"agree": 3, "disagree": 0}, "mean_difference": -0.07, "mean_absolute_difference_as_percent_of_the_mean_size": 0.7, "mean_absolute_difference_in_changes_between_members_as_percent_of_their_mean_size": 2.0}, "CCSD(T) against ωB97M-V": {"on_each_member's_sign": {"agree": 3, "disagree": 0}, "on_each_pair's_order": {"agree": 3, "disagree": 0}, "mean_difference": 0.0967, "mean_absolute_difference_as_percent_of_the_mean_size": 0.9, "mean_absolute_difference_in_changes_between_members_as_percent_of_their_mean_size": 5.9}}}, {"quantity": "the threshold at 0 K of dissociative attachment, with the electron on what remains, in eV", "methods_and_checks": ["A threshold is the least energy that an electron has to bring for the parts at rest, with no barrier or resonance calculated, and a negative one means that the step gives out energy. Single points in PySCF, in a triple-zeta basis with diffuse functions (quadruple zeta for CCSD(T)), on ωB97X-D3(BJ) structures, with a shared spin–orbit shift and, unless the value is vertical, zero-point energy. A member may never have been made. Each ion has the lowest form that any start reached. Other isomers weren't searched for, and may lie lower. Thresholds of attachment aren't checked against measurements."], "members": [{"member": "e⁻ + BHEt2 → BHEt⁻ + C2H5 (X = H)", "note": "The methods disagree on the spin of BHEt⁻: the triplet is lower in r²SCAN-D4, by up to 0.13 eV. The relaxed BHEt⁻ is taken as the singlet in every method.", "ωB97M-V": 4.15, "PBE0-D3(BJ)": 4.13, "r²SCAN-D4": 3.96, "B2GP-PLYP-D3(BJ)": 4.15, "CCSD(T)": 4.05}, {"member": "e⁻ + BEt3 → BEt2⁻ + C2H5 (X = Et)", "ωB97M-V": 4.04, "PBE0-D3(BJ)": 3.98, "r²SCAN-D4": 3.81, "B2GP-PLYP-D3(BJ)": 3.97, "CCSD(T)": 3.89}, {"member": "e⁻ + BEt2Cl → BEtCl⁻ + C2H5 (X = Cl)", "ωB97M-V": 3.64, "PBE0-D3(BJ)": 3.66, "r²SCAN-D4": 3.5, "B2GP-PLYP-D3(BJ)": 3.65, "CCSD(T)": 3.55}], "agreement": {"margin": 0.05, "all methods": {"on_each_member's_sign": {"agree": 3, "disagree": 0}, "on_each_pair's_order": {"agree": 3, "disagree": 0}}, "PBE0-D3(BJ) against ωB97M-V": {"on_each_member's_sign": {"agree": 3, "disagree": 0}, "on_each_pair's_order": {"agree": 3, "disagree": 0}, "mean_difference": -0.02, "mean_absolute_difference_as_percent_of_the_mean_size": 0.8, "mean_absolute_difference_in_changes_between_members_as_percent_of_their_mean_size": 15.7}, "r²SCAN-D4 against ωB97M-V": {"on_each_member's_sign": {"agree": 3, "disagree": 0}, "on_each_pair's_order": {"agree": 3, "disagree": 0}, "mean_difference": -0.187, "mean_absolute_difference_as_percent_of_the_mean_size": 4.7, "mean_absolute_difference_in_changes_between_members_as_percent_of_their_mean_size": 17.6}, "B2GP-PLYP-D3(BJ) against ωB97M-V": {"on_each_member's_sign": {"agree": 3, "disagree": 0}, "on_each_pair's_order": {"agree": 3, "disagree": 0}, "mean_difference": -0.02, "mean_absolute_difference_as_percent_of_the_mean_size": 0.7, "mean_absolute_difference_in_changes_between_members_as_percent_of_their_mean_size": 15.7}, "CCSD(T) against ωB97M-V": {"on_each_member's_sign": {"agree": 3, "disagree": 0}, "on_each_pair's_order": {"agree": 3, "disagree": 0}, "mean_difference": -0.113, "mean_absolute_difference_as_percent_of_the_mean_size": 2.9, "mean_absolute_difference_in_changes_between_members_as_percent_of_their_mean_size": 11.8}}}]}